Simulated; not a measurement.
{"formula": "Mo2SeS3", "space_group": "P-6m2", "property": "vacancy", "of": {"defect": "Mo vacancy", "site": ["Mo", "1b", 0, 0, 0.5], "charge": 0}, "method": {"name": "r²SCAN+rVV10 supercell, relaxed in a fixed cell", "program": "dft", "known_error": "In 25 pure metals the vacancy's energy was 0.3 eV from the measured one on average and up to 1.1 eV off, and five vacancies other than O's in compounds with a gap were 0.2 to 1.1 eV too low; no alloy or metallic compound was checked, and of magnetic compounds only two oxides, whose O vacancies were 0.3 and 0.9 eV too high."}, "notes": ["Those differ slightly, which adds to the error of any difference between the runs, and can by itself fail a check.", "It is in a supercell of 108 atoms that repeats every 9.6 Å.", "In the compound the chemical potential of Mo is at most its element's, and wherever it is lower, the vacancy costs less by as much.", "Only the neutral defect was calculated, though in a crystal with a gap a charged one may cost less.", "An element's sites are numbered in the order in which the structure lists them."], "caution": "The crystal's structure or ground state is in some doubt; see the notes after the results.", "values": {"formation_energy_with_its_atom_put_in_its_element_eV": 5.97, "the_same_with_no_atom_moved_eV": 6.2, "element_as": "bcc Mo (space group Im-3m)", "change_of_net_moment_muB": 0.0}, "structure": {"cell": {"a": 3.204, "c": 25.206}, "sites": [["Mo", "1a", 0, 0, 0], ["Mo", "1b", 0, 0, 0.5], ["Mo", "2h", "1/3", "2/3", 0.2456], ["Se", "2h", "1/3", "2/3", 0.4328], ["S", "2g", 0, 0, 0.1843], ["S", "2g", 0, 0, 0.307], ["S", "2h", "1/3", "2/3", 0.0613]], "relaxed_in": "r²SCAN+rVV10", "starting_structure": "a calculated one from the Alexandria database"}, "ground_state": {"method": "r²SCAN+rVV10", "program": "dft", "energy_above_hull_meV_per_atom": 9, "magnetic_order": "none"}, "notes_on_the_results": {"notes": ["Of the sites that DFT relaxed, the cheapest is Mo2.", "Relaxing moves the nearest atoms: 6 Se by 0.04 to 0.20 Å inwards.", "Some of its spins oppose each other, with up to 0.3 μB on one atom. The crystal's gap in r²SCAN+rVV10 is 0.87 eV, and the vacancy leaves 4.0 empty states in it, about 0.6 eV above the valence band. Its filled levels lie up to about 0.2 eV above the valence band.", "A learned potential (PET-OMat) gave DFT its first guess, and found no other low minimum by pushing the atoms around this vacancy. Five further starting structures for DFT, on one of the sites, had a new bond or two between the vacancy's anions. One of those gave the lowest form, though those anions moved apart again. Such a starting structure might lower another site too. Also relaxed: Mo2 from its first guess, 0.02 eV higher (its largest move is Se's 0.08 Å and its highest filled level lies about 0.4 eV above the valence band). Further sites were relaxed only with that potential, which puts Mo3 and Mo1 higher, though it can misrank them.", "The remaining notes are on the crystal's structure and ground state.", "The crystal's relaxation began in space group P3m1 with 12 atoms in the primitive cell, and ended within 0.03 Å of the higher symmetry of space group P-6m2.", "At its size, the gap in r²SCAN+rVV10 is typically 20 to 40% too narrow, by our tests, and can be under half the real one."]}, "run_times": {"this_property": ["The learned potential PET-OMat, relaxations of a supercell with a vacancy (107 atoms, 3 defect positions): 38 s on 16 vCPUs (AMD EPYC).", "r²SCAN+rVV10 relaxation in a fixed cell, 12 runs (9 k-points): from 69 s (107 atoms, 5 steps) to 6.2 min (107 atoms, spin-polarised, 6 steps) on 16 vCPUs (AMD EPYC), summing to 45 min.", "r²SCAN+rVV10 single point, 18 runs (107 atoms, spin-polarised): from 87 s to 6.0 min (both of those: 9 k-points) on 16 vCPUs (AMD EPYC), summing to 52 min.", "r²SCAN+rVV10 single point, 2 runs (12 atoms): 11 s (81 k-points) and 20 s (288 k-points) on 4 vCPUs (AMD EPYC).", "r²SCAN+rVV10 single point (107 atoms, 32 k-points, spin-polarised): 5.5 min on 32 vCPUs (AMD EPYC).", "r²SCAN+rVV10 single point (107 atoms, 9 k-points, spin-polarised): 17 min on 16 vCPUs (AMD EPYC).", "Together these used 33 vCPU-hours.", "Its runs, timed or not, include those on the perfect crystal, but not any shared ones behind its element's energy."]}}